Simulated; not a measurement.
{"formula": "Be2SnSiAs4", "space_group": "I-4", "property": "self-trapping of a carrier as a small polaron", "of": {"carrier": "hole"}, "method": {"name": "r²SCAN supercell at one k-point, searched from several distortions in PBEsol, with the carrier's self-interaction avoided by taking its energy from an orbital of the distorted, neutral cell and its forces from a run with a twentieth of it", "program": "VASP 6.6.1, with our DFT code for the permittivities", "known_error": "In 34 cases in oxides and halides, of which only three were free holes, it agreed with measurement on whether a carrier traps itself."}, "notes": ["A starting distortion around a single atom was calculated for As, and for no other element.", "Only a few of the crystal's bonds and sites were distorted, so a trap elsewhere isn't ruled out.", "The values leave out spin–orbit coupling.", "The remaining notes are on the crystal's structure and ground state.", "With spin–orbit coupling a gap in r²SCAN is usually too narrow, so it needn't be nearer the real one than the gap without."], "structure": {"cell": {"a": 5.475, "c": 10.974}, "sites": [["Be", "2a", 0, 0, 0], ["Be", "2c", 0, 0.5, 0.25], ["Sn", "2b", 0, 0, 0.5], ["Si", "2d", 0, 0.5, 0.75], ["As", "8g", 0.2164, 0.23, 0.1322]], "relaxed_in": "r²SCAN", "starting_structure": "a calculated one from the Open Quantum Materials Database"}, "values": {"trapping_energy_eV": 0.0}, "ground_state": {"method": "r²SCAN", "program": "our DFT code", "energy_above_hull_meV_per_atom": 14, "magnetic_order": "none"}, "notes_on_the_results": {"notes": ["The supercell has 48 atoms, and its images lie 10.2 Å apart. In that cell, at one mean-value k-point, away from Γ, VASP relaxed one starting distortion with PBEsol, in which it never bound the hole, and then that one with r²SCAN. In r²SCAN, at that k-point, the undistorted cell's highest filled orbital is 72% on As, 14% on Be and 11% on Sn, counting only what lies within spheres about the atoms.", "No self-trapped hole was found. From the likeliest starting structure it spread too far to count as localised in both functionals, even when the forces that it exerts on the atoms were artificially increased. So the trapping energy is given as 0. A large polaron, wider than the cell, isn't ruled out.", "The remaining notes are on the crystal's structure and ground state.", "At its size, the gap in r²SCAN is typically 20 to 40% too narrow, by our tests, and can be under half the real one."]}, "run_times": {"this_property": ["Our DFT code, r²SCAN single point (8 atoms, 75 k-points): 7 s on 4 vCPUs (AMD EPYC).", "Our DFT code, r²SCAN DFPT Γ-point phonons, permittivity and Born charges with their ground state (8 atoms, 128 k-points, 432-point k-mesh for the density and further k-points of its own for the field's response): 82 s on 16 vCPUs (AMD EPYC)."]}}